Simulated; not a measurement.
{"formula": "BaSrCu2Se2F2", "space_group": "P4mm", "property": "Seebeck coefficient against doping and temperature", "of": {"carriers": "electrons"}, "method": {"name": "Boltzmann equation at a constant relaxation time, on HSE06's bands with spin–orbit coupling, as our own script fitted them to its levels and r²SCAN's", "program": "The DFT code and BoltzTraP2 26.3.1", "known_error": "In our only tests with gaps over 1 eV in r²SCAN, on three oxides and TiCoSb, whose gaps reach 2.2 eV, it fell short of all 14 measured coefficients, typically by a third. Our checks add no k-points between the lines that a note describes, so a value can occasionally be off by several times what they show, above all where many bands cross near an edge, as in a supercell."}, "notes": ["Each mass is that of one parabolic band with as many electrons and the same conductivity or Seebeck coefficient.", "The values without an axis are for grains of all orientations side by side.", "While one sign of carrier conducts, the coefficient depends on how the relaxation time changes with energy, and not on its length. The second set of values has scattering in proportion to the density of states, which in doped crystals missed measurements by more, nearly always falling short, and sometimes had the wrong sign.", "Doping only moves the Fermi level in the static crystal's bands, which is crude at 10²¹ per cm³. Phonon drag and polarons are left out, and whether the crystal can be so doped or so heated isn't calculated.", "The remaining notes are on the crystal's structure and ground state.", "r²SCAN puts Cu's and Ag's filled d levels too high, so such a compound's gap is typically 0.6 to 1.1 eV too narrow, and can close."], "caution": "Some of these results are doubtful; see the notes after them.", "values": {"net_doping_per_cm3": [1e+18, 1e+19, 1e+20, 1e+21], "seebeck_coefficient_microvolt_per_K": {"300 K": [-343, -160, -74, null], "600 K": [-456, -267, -134, null], "900 K": [-540, -346, -182, null]}, "seebeck_coefficient_with_scattering_by_density_of_states_microvolt_per_K": {"300 K": [-297, -117, 7, null], "600 K": [-377, -184, -34, null], "900 K": [-436, -241, -78, null]}, "seebeck_coefficient_by_axis_microvolt_per_K": {"a": {"300 K": [-343, -160, -80, null], "600 K": [-462, -274, -142, null], "900 K": [-549, -356, -191, null]}, "c": {"300 K": [-344, -160, -48, null], "600 K": [-438, -246, -98, null], "900 K": [-503, -308, -139, null]}}, "conductivity_over_relaxation_time_1e18_per_ohm_m_s": {"300 K": [0.092, 0.91, 7.5, null], "600 K": [0.084, 0.83, 7.1, null], "900 K": [0.074, 0.73, 6.6, null]}, "conductivity_over_relaxation_time_by_axis_1e18_per_ohm_m_s": {"a": {"300 K": [0.1, 1.0, 9.0, null], "600 K": [0.098, 0.96, 8.7, null], "900 K": [0.089, 0.88, 8.2, null]}, "c": {"300 K": [0.067, 0.67, 4.6, null], "600 K": [0.058, 0.56, 4.0, null], "900 K": [0.045, 0.44, 3.3, null]}}, "fermi_level_above_the_conduction_band_bottom_eV": {"300 K": [-0.04, 0.04, 0.2, null], "600 K": [-0.14, -0.01, 0.17, null], "900 K": [-0.27, -0.08, 0.13, null]}, "conductivity_mass_in_electron_masses": {"300 K": [0.31, 0.31, 0.38, null], "600 K": [0.33, 0.34, 0.4, null], "900 K": [0.38, 0.38, 0.43, null]}, "seebeck_mass_in_electron_masses": {"300 K": [0.31, 0.31, 0.55, null], "600 K": [0.38, 0.39, 0.56, null], "900 K": [0.48, 0.49, 0.59, null]}, "highest_power_factor_over_relaxation_time_1e10_W_per_m_K2_s": {"300 K": 4.9, "600 K": 14, "900 K": 25}, "doping_at_that_power_factor_per_cm3": {"300 K": 2e+20, "600 K": 2e+20, "900 K": 3e+20}, "seebeck_coefficient_at_that_power_factor_microvolt_per_K": {"300 K": -61, "600 K": -104, "900 K": -130}, "with_a_coefficient_of_at_least_100_microvolt_per_K": {"highest_power_factor_over_relaxation_time_1e10_W_per_m_K2_s": {"300 K": 2.4}, "doping_at_that_power_factor_per_cm3": {"300 K": 3e+19}, "seebeck_coefficient_at_that_power_factor_microvolt_per_K": {"300 K": -100}}, "gap_of_these_bands_eV": 2.46}, "structure": {"cell": {"a": 4.134, "c": 9.022}, "sites": [["Ba", "1a", 0, 0, 0], ["Sr", "1b", 0.5, 0.5, 0.3323], ["Cu", "2c", 0.5, 0, 0.659], ["Se", "1a", 0, 0, 0.501], ["Se", "1b", 0.5, 0.5, 0.8199], ["F", "2c", 0.5, 0, 0.1803]], "relaxed_in": "r²SCAN", "starting_structure": "a calculated one from the Open Quantum Materials Database"}, "ground_state": {"method": "r²SCAN", "program": "dft", "energy_above_hull_meV_per_atom": 6, "magnetic_order": "none"}, "notes_on_the_results": {"notes": ["The bands are r²SCAN's, corrected by a fit to HSE06's own levels at 52 k-points. Near the edges the fit misses a point that is left out of it by about 9 meV, on average.", "The bands have a gap of 2.46 eV, against a gap of 1.76 eV in r²SCAN with spin–orbit coupling.", "Within 0.3 eV of their bottom, the conduction bands have minima at Γ (one valley) and at Γ (one valley, 0.18 eV higher).", "The sums count the calculated bands' states within 1.2 eV of the band edges, with BoltzTraP2's limit on the Fermi function's argument (fd._FD_XMAX) set to 60. For the second set, our script finds the mean squared velocity at each energy in bins of 0.005 meV, on up to eight randomly shifted k-meshes.", "BoltzTraP2 interpolated the bands from 388 k-points that symmetry leaves distinct, and misses further points near the edges by about 1 meV. The crystal's lattice planes lie up to 9.0 Å apart, so each k-point near a band edge was put on a line of 16 across the zone, at right angles to those planes. As a check, the sums were repeated with lines of half as many, and with a Fourier series that is smoother from one line to the next, each time with other random shifts. That changes the given tables of Seebeck coefficients and conductivities by 1% or less, with a coefficient's size taken as at least 86 μV/K and at most 500.", "A null Seebeck coefficient at one doping is where the Fermi level would lie over 0.5 eV beyond the gap, which wasn't calculated.", "The highest power factor is sought among the dopings of 10¹⁷ to 10²¹ per cm³ that give the coefficient the carriers' own sign, and leave the Fermi level within 0.5 eV of the gap. At 300 K its coefficient is under 100 μV/K in size, so the carriers' own conduction of heat would leave a poor thermoelectric."]}, "run_times": {"this_property": ["r²SCAN+SOC single point with band energies, 3 runs (8 atoms, 64 k-points): from 9 s (bands at 40 k-points) to 40 s (bands at 62 k-points) on 16 vCPUs, summing to 58 s.", "r²SCAN+SOC single point with band energies, 2 runs (8 atoms, 64 k-points): 38 s (bands at 10 k-points) and 50 s (bands at 13 k-points) on 4 vCPUs (Intel Xeon).", "Gaussian-process model of a hybrid's correction to the bands, 4 runs: 1 to 2 s each on 4 vCPUs (AMD EPYC), summing to 6 s.", "HSE06+SOC single point with band energies, 3 runs (8 atoms, 32 k-points, light settings): from 80 s (bands at 18 k-points) to 2.5 min (bands at 12 k-points) on 16 vCPUs (Intel Xeon), summing to 6.4 min.", "r²SCAN+SOC single point with band energies, 2 runs (8 atoms, 64 k-points, bands at 126 k-points): 29 to 36 s each on 16 vCPUs (Intel Xeon).", "BoltzTraP2, band interpolation and Boltzmann transport, 3 runs (8 atoms, 16 bands): from 24 s (216 irreducible k-points) to 25 s (388 irreducible k-points) on 4 vCPUs (Intel Xeon), summing to 74 s.", "BoltzTraP2, band interpolation and search for valleys (8 atoms, 16 bands, 142 irreducible k-points): 3 s on 4 vCPUs (Intel Xeon).", "Together these used 2.4 vCPU-hours."]}}